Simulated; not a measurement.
{"formula": "YAg3Al2", "space_group": "Cmmm", "property": "relaxed structure and formation energy", "method": {"name": "r²SCAN", "program": "dft", "known_error": "On alloys and other crystals with few anions or none in our tests, it missed measured formation enthalpies by 0.05 eV per atom and volumes by 1.5% on average. Its competing phases and elements may have used any of our builds. Put on one zero, their energies agreed within 0.13 meV per atom in nine of ten, but about one magnetic run in fifty ended in another state."}, "notes": ["A learned potential took the relaxation's first steps, and DFT finished it. No distortion of lower symmetry was looked for, except any that an order of spins or orbitals brings, so the crystal may be unstable against one.", "The hull is built from a list of measured and predicted phases of these elements, in the same method. Most of those were relaxed by a learned potential and then loosely by DFT, which in a few left the potential's cell as it was.", "In our tests the cohesive energies of 22 transition metals missed by 0.4 eV per atom on average, and a compound carries its elements' errors in proportion.", "The states at the Fermi level are averaged over about 0.1 eV.", "A label such as Ag1 counts that element's sites, in the structure's order.", "The formation energy is relative to hcp Y (ferromagnetic in r²SCAN, unlike the real metal; the moments lower that metal by about 40 meV per Y atom), fcc Ag and fcc Al.", "Our list of phases has no other structure of this formula, so none was compared."], "values": {"formation_energy_eV_per_atom": -0.321, "energy_above_hull_meV_per_atom": 16, "cohesive_energy_eV_per_atom": 3.64, "band_gap_eV": 0.0, "states_at_fermi_level_per_eV_per_atom": 0.37, "unenhanced_sommerfeld_coefficient_mJ_per_K2_per_mol_of_atoms": 0.87, "density_g_per_cm3": 6.81, "volume_Å3_per_atom": 18.96, "magnetic_order": "none", "dimensions_of_bonding": 3, "is_polar": false, "nearest_neighbours_Å": {"Al–Al": 2.68, "Ag–Al": 2.7, "Y–Ag": 3.07}, "neighbours": {"Y": "10 Ag (2 at 3.07, 4 at 3.16 and 4 at 3.49 Å) and 8 Al at 3.52 Å", "Ag1": "4 Al at 2.73 Å, 4 Ag at 2.79 Å and 4 Y at 3.49 Å [distorted icosahedron]", "Ag2": "4 Al at 2.70 Å, 5 Ag (2 at 2.79, 2 at 3.02 and 1 at 3.35 Å) and 3 Y (1 at 3.07 and 2 at 3.16 Å)", "Al": "2 Al at 2.68 Å, 6 Ag (4 at 2.70 and 2 at 2.73 Å) and 4 Y at 3.52 Å [icosahedron]"}, "lowest_mixture_of_other_formulas": [{"formula": "Y2Ag4Al3", "space_group": "C2/m", "share_of_atoms": 0.553, "formation_energy_eV_per_atom": -0.415, "structure_is_from": "our own calculations"}, {"formula": "YAg8Al4", "space_group": "I4/mmm", "share_of_atoms": 0.342, "formation_energy_eV_per_atom": -0.208, "structure_is_from": "OQMD"}, {"formula": "Y2Ag5Al5", "space_group": "Pmmm", "share_of_atoms": 0.105, "formation_energy_eV_per_atom": -0.354, "structure_is_from": "OQMD"}], "energy_above_that_mixture_meV_per_atom": 16}, "structure": {"cell": {"a": 5.367, "b": 9.5, "c": 4.464}, "sites": [["Y", "2a", 0, 0, 0], ["Ag", "2c", 0.5, 0, 0.5], ["Ag", "4i", 0, 0.3235, 0], ["Al", "4f", 0.25, 0.25, 0.5]], "relaxed_in": "r²SCAN", "before_relaxation": {"source": "a guess, made by putting other elements into another crystal's structure, and relaxing or resizing it with learned potentials", "space_group": "Cmmm", "cell": {"a": 5.34, "b": 9.516, "c": 4.469}, "sites": [["Y", "2a", 0, 0, 0], ["Ag", "2c", 0.5, 0, 0.5], ["Ag", "4i", 0, 0.3237, 0], ["Al", "4f", 0.25, 0.25, 0.5]]}}, "notes_on_the_results": {"notes": ["The relaxed crystal is itself among the listed phases, one built by analogy with a form of CeAg₃Al₂.", "No lower state came from starting with parallel or opposed spins."]}, "run_times": {"relaxation_and_ground_state": ["The learned potential PET-MAD, first guess at the structure, which DFT may not use (6 atoms): 16 s on 4 vCPUs (AMD EPYC).", "r²SCAN single point, 10 runs: from 8 s (6 atoms, 96 k-points, spin-polarised) to 19 s (12 atoms, 160 k-points, spin-polarised, light settings) on 4 vCPUs (AMD EPYC), summing to 2.0 min.", "r²SCAN single point, 2 runs (12 atoms, spin-polarised, light settings): 9 s (150 k-points) and 9 s (168 k-points) on 16 vCPUs (AMD EPYC).", "r²SCAN relaxation (6 atoms, 336 k-points, 5 steps): 15 s on 4 vCPUs (AMD EPYC).", "r²SCAN single point with band energies (6 atoms, 420 k-points, bands at 315 k-points): 7 s on 16 vCPUs (AMD EPYC).", "Together these used 17 vCPU-minutes."]}}